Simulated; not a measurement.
{"formula": "Pt5AuZn6", "space_group": "Cmmm", "property": "orbital make-up of the electronic states", "method": {"name": "r²SCAN, with Löwdin's projections of the states", "program": "our DFT code", "known_error": "In our tests on 61 crystals, our DFT code and VASP agreed within 0.05 eV on a centre and 1 point on a share nine times in ten, but another choice of orbitals often changes a share by 10 to 60% of itself, and typically moves a centre by 0.1 eV, or by 0.3 for an early metal's d and 0.7 for a metal's p."}, "notes": ["Our DFT code projects the states on free atoms' orbitals, made orthogonal by Löwdin's method, and our own script averages over energy, so counts and shares are approximate.", "A shell's centre is the mean energy of the middle 80% of its filled states, over all its element's atoms, and its marks are the means around their 10% and 90% points. Its count includes its share of the bonds, so a formally empty shell has one too.", "In our tests against measurement (in arXiv:1505.05245 and arXiv:2007.11150), r²SCAN put the d states of Zn and Cd 1.6 to 3.2 eV too high.", "Energies are from the Fermi level, and states are counted down to −12 eV, or −17 for Zn 3d. A shell may have gaps between its marks, so its centre is a mean and needn't be a level. Weight in a distant band can pull a mark far out, and the centre too.", "Densities of states are of both spins, and are converged to about 5%, except beside narrow peaks and in dips. Those at the Fermi level are averaged over about 0.1 eV, so beside a steep edge they take in its tail.", "These states are calculated without spin–orbit coupling, which would split Au 5d and Pt 5d."], "caution": "Some of these results are doubtful; see the notes after them.", "values": {"filled_shells": {"Pt 5d": {"electrons_per_atom": 9.3, "centre_eV": -3.52, "lower_mark_eV": -6.3, "upper_mark_eV": -1.8}, "Au 5d": {"electrons_per_atom": 9.7, "centre_eV": -5.41, "lower_mark_eV": -7.5, "upper_mark_eV": -3.2}, "Zn 3d": {"electrons_per_atom": 10.0, "centre_eV": -7.61, "lower_mark_eV": -8.1, "upper_mark_eV": -6.5}}, "states_at_the_fermi_level_per_eV_per_atom": 0.19, "mean_states_per_eV_per_atom_in_ranges_from_the_fermi_level": {"−1.5 to 0 eV": 0.27, "−0.3 to 0 eV": 0.19, "0 to 0.3 eV": 0.19, "0 to 1.5 eV": 0.27}, "shares_at_the_fermi_level_percent": {"Pt 5d": 29, "Au 5d": 2, "Zn 3d": 2, "the rest": 67}, "states_at_the_fermi_level_per_eV_per_atom_of_its_element": {"Pt 5d": 0.13, "Au 5d": 0.042, "Zn 3d": 0.007}}, "structure": {"cell": {"a": 4.02, "b": 12.056, "c": 7.118}, "sites": [["Pt", "2a", 0, 0, 0], ["Pt", "4i", 0, 0.334, 0], ["Pt", "4j", 0, 0.3338, 0.5], ["Au", "2d", 0, 0, 0.5], ["Zn", "4l", 0, 0.5, 0.2432], ["Zn", "8n", 0, 0.1695, 0.246]], "relaxed_in": "r²SCAN", "starting_structure": "a calculated one from the Alexandria database"}, "ground_state": {"method": "r²SCAN", "program": "our DFT code", "energy_above_hull_meV_per_atom": 1, "magnetic_order": "none"}, "notes_on_the_results": {"notes": ["Within 1.5 eV of the Fermi level the density of states, per eV and atom and averaged over about 0.1 eV, is highest (0.46) at the lower end of that range. Within 1.5 eV of the Fermi level it is lowest (0.19) at +0.05 eV.", "The rest of the states lies in shells that aren't named, such as most elements' outer s, or in no orbital, as between the atoms. At the Fermi level it is so large that the named shells are a poor description. Most metals' empty p shells aren't projected on, so their neighbours' counts and shares take in part of that weight."]}, "run_times": {"this_property": ["Our DFT code, r²SCAN single point with density of states (12 atoms, 405 k-points, 2,601-point k-mesh for the density of states): 40 s on 16 vCPUs (AMD EPYC)."]}}